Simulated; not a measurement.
{"formula": "Sr5NpN5", "space_group": "C2", "property": "Bader charges", "method": {"name": "r²SCAN, with Bader's analysis of the density", "program": "our DFT code", "known_error": "In our tests on over 100 crystals, our DFT code's and VASP's mean charges of an element differed by 0.01 e in the median, and by about 0.3 e at most, in perchlorates, where our DFT code's match a calculation with all the electrons."}, "notes": ["Sites are numbered by element in the order of the structure's list, and are given only where an element's atoms differ by 0.05 e or more.", "A Bader charge is not an oxidation state: in a salt it's usually smaller, and in an alloy it also counts how the atoms share the space.", "Our own script averages the atoms' charges, and gives any maximum of the density on a bond between two like atoms of a non-metal or metalloid to those atoms.", "The values leave out spin–orbit coupling.", "The remaining notes are on the crystal's structure and ground state.", "A partly filled 5f shell has several states in r²SCAN, and a calculation can end in one that is up to 0.1 eV per atom above the lowest, with another gap and another ranking of the magnetic orders.", "The ground state's moments on neptunium are the spins alone, without the orbital moments that spin–orbit coupling brings. The real moments on neptunium, and their order, may be quite different, or they may vanish.", "r²SCAN puts the filled 5f levels of neptunium too high and the empty ones too low, so the real gap may be much wider than r²SCAN's.", "r²SCAN can choose the wrong magnetic order, or give one to a crystal that really has none."], "values": {"mean_charges_e": {"Sr": 1.35, "Np": 2.23, "N": -1.72}, "charges_of_unlike_sites_e": {"Sr1": 1.29, "Sr2": 1.37, "Sr3": 1.37}, "mean_basin_volumes_Å3": {"Sr": 19.6, "Np": 16.6, "N": 18.1}, "electrons_outside_the_atoms_per_formula_unit": 0.39}, "structure": {"cell": {"a": 11.64, "b": 5.275, "c": 7.319, "beta": 108.68}, "sites": [["Sr", "2a", 0, 0, 0], ["Sr", "4c", 0.1695, 0.5015, 0.3458], ["Sr", "4c", 0.1756, 0.5037, 0.8125], ["Np", "2b", 0, 0.9873, 0.5], ["N", "2b", 0, 0.5672, 0.5], ["N", "4c", 0.1411, 0.0052, 0.782], ["N", "4c", 0.137, 0.0025, 0.358]], "relaxed_in": "r²SCAN", "starting_structure": "a calculated one from the Alexandria database"}, "ground_state": {"method": "r²SCAN", "program": "our DFT code", "energy_above_hull_meV_per_atom": 40, "magnetic_order": "antiferromagnetic"}, "notes_on_the_results": {"notes": ["The density has maxima away from the nuclei, whose 0.39 electrons per formula unit belong to no atom.", "The basins leave out 4% of the cell, where the density is under 0.001 electrons per bohr³ or belongs to no atom."]}, "run_times": {"this_property": ["Our DFT code, r²SCAN single point with Bader charges (22 atoms, 96 k-points, spin-polarised): 1.9 min on 16 vCPUs (Intel Xeon)."]}}